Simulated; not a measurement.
{"formula": "LuNiC2", "space_group": "Amm2", "property": "sound speeds, the Debye temperature, and rough estimates of the thermal conductivity", "method": {"name": "Christoffel's equation for sound, starting from the crystal as relaxed in vdW-DF3-opt2", "program": "VASP 6.6.1", "run_in": "vdW-DF3-opt2", "by_quantity": ["Debye temperature, longitudinal speed of sound, transverse speed of sound: vdW-DF3-opt2, from the elastic constants"], "in_general": "The elastic constants, from strained cells in the ground state's own method, give the speeds and the Debye temperature. Cahill's model gives the conductivity of a glass, and Slack's formula a rough one for the crystal, with no scattering calculated and the anharmonicity guessed from Poisson's ratio. In our test on 51 measured crystals, with r²SCAN's elastic constants, Slack's was typically off by a factor of 2.6, either way. The ground state's own program gives the stresses. Our own scripts fit the elastic constants to them, and apply the published formulas."}, "structure": {"cell": {"a": 3.436, "b": 4.47, "c": 5.934}, "sites": [["Lu", "2a", 0, 0, 0], ["Ni", "2b", 0.5, 0, 0.3892], ["C", "4e", 0.5, 0.1539, 0.6997]], "relaxed_in": "vdW-DF3-opt2", "starting_structure": "a calculated one from the Materials Project"}, "values": {"longitudinal_sound_speed_of_a_polycrystal_in_km/s": 5.78, "shear_sound_speed_of_a_polycrystal_in_km/s": 3.34, "Debye_mean_of_the_sound_speeds_in_km/s": 3.68, "highest_sound_speed_in_any_direction_in_km/s": 6.79, "lowest_sound_speed_in_any_direction_in_km/s": 3.05, "acoustic_impedance_of_a_polycrystal_in_MRayl": 54.3, "Debye_temperature_from_the_elastic_constants_in_K": 486, "least_lattice_thermal_conductivity_at_300_K_by_Cahill's_model_in_W/(m_K)": 1.17, "lattice_thermal_conductivity_at_300_K_by_Slack's_formula_in_W/(m_K)": null}, "notes_on_the_results": {"notes": ["Sound, from the elastic constants by VASP's vdW-DF3-opt2: in a polycrystal 5.78 km/s lengthwise and 3.34 in shear, from a bulk modulus of 174 GPa, a shear modulus of 105 GPa and a density of 9.39 g/cm³. Its acoustic impedance is 54.3 MRayl.", "The three waves' speeds in km/s are 4.90, 3.16 and 3.05 along a; 6.72, 3.80 and 3.05 along b; 6.13, 3.80 and 3.16 along c. Over all directions they range from 3.05 to 6.79.", "Debye temperature: 486 K, from a mean speed of 3.68 km/s, which is over the single crystal's directions and weights the slowest waves most.", "Cahill's model gives 1.17 W/(m K) at 300 K for the conductivity that its lattice would have as a glass, which is roughly the least that it could have.", "In vdW-DF3-opt2 it is a metal, whose electrons carry and scatter heat, so Slack's estimate is left out."]}, "run_times": {"this_calculation": ["The learned potential PET-OMat, finite-difference Hessian to precondition DFT's relaxation, 6 runs (4 atoms): 8 to 10 s each on 4 vCPUs (AMD EPYC), summing to 53 s.", "VASP, vdW-DF3-opt2 relaxation in a fixed cell for the elastic constants, 6 runs (4 atoms, 8,400 k-points): from 42 min to 76 min (both of those: 4 steps) on 16 vCPUs, summing to 5.5 h.", "Together these used 88 vCPU-hours."]}}